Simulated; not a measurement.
{"formula": "Mn3AsN", "space_group": "I4/mcm", "property": "plasma frequency and Fermi velocity", "method": {"name": "r²SCAN", "program": "The DFT code and BoltzTraP2 26.3.1", "known_error": "In our tests on 28 metals, its plasma frequencies missed the measured ones by 13% in the median and were mostly too high, most of all in the magnets Fe and FeSn, at 1.7 and 2.6 times the measured."}, "notes": ["BoltzTraP2 interpolated the bands from 218 irreducible k-points. The sums over the Fermi surface are at 300 K, without spin–orbit coupling, averaged over magnetic domains. The plasma frequency is Drude's, unscreened. All electrons are taken to have one mean free path λ, which isn't calculated. Correlations that make electrons heavier are left out.", "These are the figures of the magnetic order that is given, and can change much with that order.", "The remaining notes are on the crystal's structure and ground state.", "r²SCAN can give a metal moments that are too large, or that the real one lacks, and can choose the wrong order.", "r²SCAN's large moments on Mn made several metals' volumes over 5% too large in our tests."], "caution": "Some of these results are doubtful; see the notes after them.", "values": {"plasma_frequency_eV": 1.23, "rms_fermi_velocity_1e5_m_per_s": 3.02, "resistivity_times_mean_free_path_1e-16_ohm_m2": 102, "lowest_plasma_frequency_eV": 1.19, "highest_plasma_frequency_eV": 1.3, "resistivity_times_mean_free_path_along_best_axis_1e-16_ohm_m2": 93.0, "resistivity_times_mean_free_path_along_worst_axis_1e-16_ohm_m2": 107}, "structure": {"cell": {"a": 5.739, "c": 8.324}, "sites": [["Mn", "4a", 0, 0, 0.25], ["Mn", "8h", 0.191, 0.691, 0], ["As", "4b", 0, 0.5, 0.25], ["N", "4c", 0, 0, 0]], "relaxed_in": "r²SCAN", "starting_structure": "a calculated one from the Alexandria database"}, "ground_state": {"method": "r²SCAN", "program": "dft", "energy_above_hull_meV_per_atom": 29, "magnetic_order": "antiferromagnetic"}, "notes_on_the_results": {"notes": ["The plasma frequency is 1.19 eV in the ab plane and 1.30 along c, with a root mean square of 1.23. On their own k-mesh, these sums have 0.086 states per eV and atom at the Fermi level.", "The resistivity times λ is 107 × 10⁻¹⁶ Ω m² in the ab plane and 93.0 along c, with a harmonic mean of 102.", "In this method it has few carriers, whose number rests on a slight overlap of the bands, so these figures are only rough.", "The remaining notes are on the crystal's structure and ground state.", "In its magnetic order, a distortion strains the crystal by up to 1.4% and shifts atoms by up to 0.06 Å, which is averaged out in the structure that is given.", "The ground state's bands, in r²SCAN, touch or overlap only slightly, and that functional can close a real gap."]}, "run_times": {"this_property": ["r²SCAN single point with band energies, 3 runs (20 atoms, 360 k-points, spin-polarised): from 45 s (bands at 78 k-points) to 1.7 min (bands at 320 k-points) on 16 vCPUs (AMD EPYC), summing to 3.6 min.", "BoltzTraP2, band interpolation and Boltzmann transport, 2 runs (20 atoms, 14 bands): 3 s (78 irreducible k-points) and 3 s (218 irreducible k-points) on 4 vCPUs (AMD EPYC).", "Together these used 57 vCPU-minutes."]}}